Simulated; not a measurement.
{"formula": "CaBiO3", "space_group": "R3", "property": "band gap", "method": {"name": "HSE06, without phonons or spin–orbit coupling, but for the values that name the coupling", "program": "dft", "known_error": "In our tests on 150 semiconductors to which it gave 1 to 4 eV, HSE06 missed the measured gap by 0.3 eV on average, and was up to about 1 eV too narrow in ionic ones."}, "notes": ["HSE06's band edges were sought on its k-mesh, at points where the ground state's bands lie at or near their edges, and where its own levels pointed to a narrower gap. So a place that symmetry doesn't fix is usually taken from those bands, and is only rough.", "The change that spin–orbit coupling makes to the gap is from HSE06 made self-consistent with it.", "In our tests on 16 gaps under 4 eV, HSE06 with the coupling was 0.2 eV narrower than measured on average, and it can be 1 eV narrower in an ionic crystal.", "Coordinates of k are in the reciprocal axes of the conventional cell."], "values": {"band_gap_eV": 3.08, "gap_type": "indirect", "valence_top_at": "near k = (0.1, 0.14, 1.48)", "conduction_bottom_at": "zone-boundary point k = (0, 0.5, 1)", "least_direct_gap_eV": 3.26, "least_direct_gap_at": "near k = (0.11, 0.22, 1.33)", "band_gap_with_spin_orbit_eV": 3.02, "least_direct_gap_with_spin_orbit_eV": 3.22}, "structure": {"cell": {"a": 5.881, "c": 14.836}, "sites": [["Ca", "3a", 0, 0, 0], ["Ca", "3a", 0, 0, 0.2218], ["Bi", "3a", 0, 0, 0.5028], ["Bi", "3a", 0, 0, 0.7159], ["O", "9b", 0.0677, 0.3403, 0.7813], ["O", "9b", 0.0711, 0.6801, 0.2821]], "relaxed_in": "r²SCAN", "starting_structure": "a calculated one from the Open Quantum Materials Database"}, "ground_state": {"method": "r²SCAN", "program": "dft", "energy_above_hull_meV_per_atom": 0, "band_gap_eV": 2.26, "band_gap_with_spin_orbit_eV": 2.23, "magnetic_order": "none"}, "run_times": {"this_property": ["HSE06 single point with band energies, 2 runs (10 atoms): 13 s (3×3×3 k-mesh, bands at 4 k-points) and 22 s (4×4×4 k-mesh, bands at 3 k-points) on 16 vCPUs.", "HSE06+SOC single point with band energies (10 atoms, 3×3×3 k-mesh, bands at 4 k-points): 99 s on 16 vCPUs (AMD EPYC).", "Together these used 36 vCPU-minutes."]}}